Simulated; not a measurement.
{"formula": "Ba5In4Te4S7", "space_group": "Imm2", "property": "the band gap in LAK, TASK, mTASK or HLE17, semilocal stand-ins for a hybrid", "method": {"name": "a meta-GGA made for gaps, starting from the crystal as relaxed in r²SCAN+rVV10", "program": "VASP 6.6.1", "settings": {"functional": "LAK"}, "run_in": "LAK", "in_general": "Each meta-GGA is self-consistent on the ground state's structure and magnetic order, without spin–orbit coupling. Against measured gaps, our mean signed errors for s–p semiconductors and for insulators over 4.5 eV were: TASK +0.1 and −0.5 eV, mTASK +0.4 and +0.5, LAK −0.2 and −2.4, HLE17 −0.3 and −1.7, and r²SCAN −0.6 and −2.5. All were low for oxides with empty d shells, and TASK averaged −0.7 in oxides and fluorides. VASP gives the levels, and our own scripts find the band edges. Any check in GPAW calls Libxc through a wrapper of our own for LAK and HLE17, and makes some of its PAW files afresh."}, "values": {"band_gap_in_LAK_in_eV": 2.0, "excess_of_the_least_direct_gap_over_the_band_gap_in_LAK_in_eV": 0}, "structure": {"cell": {"a": 4.391, "b": 39.104, "c": 7.361}, "sites": [["Ba", "2a", 0, 0, 0], ["Ba", "4d", 0, 0.1134, 0.1506], ["Ba", "4d", 0, 0.1846, 0.6505], ["In", "4d", 0, 0.302, 0.6298], ["In", "4d", 0, 0.4458, 0.0092], ["Te", "4d", 0, 0.0893, 0.6524], ["Te", "4d", 0, 0.2407, 0.0633], ["S", "2b", 0, 0.5, 0.1831], ["S", "4d", 0, 0.3418, 0.8835], ["S", "4d", 0, 0.3474, 0.3977], ["S", "4d", 0, 0.4476, 0.6744]], "relaxed_in": "r²SCAN+rVV10", "starting_structure": "a measured one from the Crystallography Open Database"}, "notes_on_the_results": {"notes": ["Band gap in LAK, by VASP, on the structure that r²SCAN+rVV10 gave: 2.00 eV, direct, at Γ.", "Band gap in r²SCAN+rVV10 itself, by our DFT code in the ground state: 1.66 eV, direct, at Γ."]}, "run_times": {"this_calculation": ["VASP, LAK ground state and band-edge search (20 atoms, 36 k-points): 34 min on 16 vCPUs (AMD EPYC)."]}}